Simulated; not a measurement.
{"formula": "Ba2AcNpO6", "space_group": "P2_1/c", "property": "orbital make-up of the electronic states", "method": {"name": "r²SCAN+U (U = 1 eV on Np), with Löwdin's projections of the states", "program": "dft", "known_error": "We haven't tested it with a U on an f shell, and without a U another choice of orbitals often changes a share by 10 to 60% of itself, and typically moves a centre by 0.1 eV, or by 0.3 for an early metal's d and 0.7 for a metal's p."}, "notes": ["The DFT code projects the states on free atoms' orbitals, made orthogonal by Löwdin's method, and our own script averages over energy, so counts and shares are approximate.", "A shell's centre is the mean energy of the middle 80% of its filled states, over all its element's atoms, and its marks are the means around their 10% and 90% points. Its count includes its share of the bonds, so a formally empty shell has one too.", "What a shell has below the lowest energy that is counted, as in the 2s bands of N, O and F, is left out, so its count can be short.", "Energies are from the valence-band top, and states are counted down to −12 eV, or −17 for Ba 5p. A shell may have gaps between its marks, so its centre is a mean and needn't be a level. Weight in a distant band can pull a mark far out, and the centre too.", "The U lowers the filled states of the shell that it acts on and raises the empty ones, so these figures depend on its size.", "In reality the 5f states of Np are much changed by spin–orbit coupling and by correlation, which are left out, so their figures are only a rough guide.", "The shares of the highest filled and the lowest empty state are means over any states that are degenerate with them. Those within 0.3 eV can differ, since a flatter band nearby can outweigh that state.", "The rest of the states lies in shells that aren't named, such as most elements' outer s, or in no orbital, as between the atoms. Most metals' empty p shells aren't projected on, so their neighbours' counts and shares take in part of that weight.", "The empty d shell of Ba is projected on for the shares, and not for the counts.", "The d shells of Ba, Ac and Np are wide enough to take in part of the neighbours' states, so their weight in the filled states can be too high.", "The f shell of Ac is empty in the free atom, so its count is mixed in from other states, and its weight in the filled states depends much on the projection.", "These states are calculated without spin–orbit coupling, which would split Ba 5p.", "The remaining notes are on the crystal's structure and ground state.", "The ground state's moments on neptunium are the spins alone, without the orbital moments that spin–orbit coupling brings. The real moments on neptunium, and their order, may be quite different, or they may vanish.", "With spin–orbit coupling a gap in r²SCAN+U is usually too narrow, so it needn't be nearer the real one than the gap without.", "r²SCAN+U can choose the wrong magnetic order, or give one to a crystal that really has none."], "caution": "The crystal's structure or ground state is in some doubt; see the notes after the results.", "structure": {"cell": {"a": 6.328, "b": 6.379, "c": 10.93, "beta": 124.83}, "sites": [["Ba", "4e", 0.2569, 0.0344, 0.7494], ["Ac", "2a", 0, 0, 0], ["Np", "2d", 0.5, 0, 0.5], ["O", "4e", 0.1735, 0.0347, 0.2685], ["O", "4e", 0.2718, 0.6888, 0.0444], ["O", "4e", 0.3642, 0.227, 0.0539]], "relaxed_in": "r²SCAN+U (U = 1 eV on Np)", "starting_structure": "a calculated one from the Alexandria database"}, "values": {"filled_shells": {"Ba 5p": {"electrons_per_atom": 5.9, "centre_eV": -12.11, "lower_mark_eV": -12.4, "upper_mark_eV": -11.4}, "Ac 6d": {"electrons_per_atom": 1.1, "centre_eV": -3.27, "lower_mark_eV": -4.2, "upper_mark_eV": -2.0}, "Ac 5f": {"electrons_per_atom": 0.5, "centre_eV": -2.65, "lower_mark_eV": -3.8, "upper_mark_eV": -1.7}, "Np 6d": {"electrons_per_atom": 1.6, "centre_eV": -3.71, "lower_mark_eV": -4.2, "upper_mark_eV": -3.1}, "Np 5f": {"electrons_per_atom": 3.6, "centre_eV": -1.62, "lower_mark_eV": -3.1, "upper_mark_eV": -0.1}, "O 2p": {"electrons_per_atom": 4.8, "centre_eV": -2.76, "lower_mark_eV": -3.9, "upper_mark_eV": -1.7}}, "shares_within_0.3_eV_of_the_valence_band_top_percent": {"Np 5f": 76, "O 2p": 19, "Ba 5d": 2, "Ac 6d": 1, "Ac 5f": 1, "the rest": 1}, "shares_within_0.3_eV_of_the_conduction_band_bottom_percent": {"Np 5f": 79, "O 2p": 14, "Ac 6d": 2, "Ba 5d": 2, "Ac 5f": 1, "the rest": 3}, "shares_of_the_highest_filled_state_percent": {"Np 5f": 73, "O 2p": 24, "Ba 5d": 1, "Ac 5f": 1, "the rest": 1}, "shares_of_the_lowest_empty_state_percent": {"Np 5f": 78, "O 2p": 11, "Ac 6d": 5, "Ba 5d": 3, "Ac 5f": 1, "the rest": 2}}, "ground_state": {"method": "r²SCAN+U", "program": "dft", "energy_above_hull_meV_per_atom": 7, "magnetic_order": "antiferromagnetic"}, "notes_on_the_results": {"notes": ["The highest energy at which Ba 5p holds most of the states is −11.81 eV, and the next band begins 7.35 eV above that.", "The remaining notes are on the crystal's structure and ground state.", "The electrons with a U may settle in several states, and this is the lowest that a search found in this cell.", "The ground state's band edges weren't searched for again with spin–orbit coupling, so its gap with that may be too wide."]}, "run_times": {"this_property": ["r²SCAN+U single point with density of states, 2 runs (40 atoms, 36 k-points, 324-point k-mesh for the density of states, spin-polarised): 8.6 to 11 min each on 16 vCPUs (Intel Xeon).", "Of these, the runs added for the analysis of the shells (methods run: r²SCAN+U) used 2.3 vCPU-hours.", "Of these, the runs added for the analysis of the band edges (methods run: r²SCAN+U) used 3.0 vCPU-hours.", "A calculation may also rest on runs that weren't added for it."]}}